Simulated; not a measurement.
{"formula": "Zr2N2Se", "space_group": "P6_3/mmc", "property": "shifts of the vibrations at Γ with pressure", "method": {"name": "harmonic modes at Γ, from force constants by perturbation theory in r²SCAN, in cells with 2% less and more volume, with the shape and atoms relaxed", "program": "The DFT code, with our own scripts for the modes and their slopes", "known_error": "In our tests on 14 insulators without moments, half of 62 measured slopes, all under 10 cm⁻¹ per GPa, were met within 0.4, and nine in ten within 1.1."}, "notes": ["A Grüneisen parameter is −d ln ν/d ln V, and a slope is that times the frequency over the bulk modulus, both at zero pressure and 0 K.", "In our tests, two codes' Grüneisen parameters differed by up to 0.15 for lines above 170 cm⁻¹, and mostly by up to 0.4 for those from 90 to 150, and none under 90 was compared. For a line near 90 cm⁻¹ that pressure softens fast, they were −5.9 and −4.4.", "Polar modes are taken at their transverse frequencies."], "caution": "The crystal's structure or ground state is in some doubt; see the notes after the results.", "values": {"highest_mode_slope_cm-1_per_GPa": 2.1, "highest_mode_gruneisen_parameter": 0.52, "least_gruneisen_parameter_of_modes_from_50_cm-1": 0.52, "modes": [{"frequency_cm-1": 72, "symmetry": "E2u", "allowed_in": "neither Raman nor infrared", "gruneisen_parameter": 3.0, "slope_cm-1_per_GPa": 1.3, "kinetic_energy_and_motion": "Zr 88%"}, {"frequency_cm-1": 113, "symmetry": "E2g", "allowed_in": "Raman", "gruneisen_parameter": 1.2, "slope_cm-1_per_GPa": 0.8, "kinetic_energy_and_motion": "Se 74%, Zr 24%"}, {"frequency_cm-1": 140, "symmetry": "B2u", "allowed_in": "neither Raman nor infrared", "gruneisen_parameter": 1.8, "slope_cm-1_per_GPa": 1.6, "kinetic_energy_and_motion": "Zr 87%"}, {"frequency_cm-1": 156, "symmetry": "E1u", "allowed_in": "infrared", "gruneisen_parameter": 2.3, "slope_cm-1_per_GPa": 2.2, "kinetic_energy_and_motion": "Se 72%, Zr 26%"}, {"frequency_cm-1": 160, "symmetry": "E1g", "allowed_in": "Raman", "gruneisen_parameter": 1.0, "slope_cm-1_per_GPa": 1.0, "kinetic_energy_and_motion": "Zr 97%"}, {"frequency_cm-1": 168, "symmetry": "B1g", "allowed_in": "neither Raman nor infrared", "gruneisen_parameter": 1.2, "slope_cm-1_per_GPa": 1.3, "kinetic_energy_and_motion": "Se 76%, Zr 23%"}, {"frequency_cm-1": 176, "symmetry": "A2u", "allowed_in": "infrared", "gruneisen_parameter": 3.87, "slope_cm-1_per_GPa": 4.3, "kinetic_energy_and_motion": "Se 69%, Zr 31%"}, {"frequency_cm-1": 180, "symmetry": "E2g", "allowed_in": "Raman", "gruneisen_parameter": 1.6, "slope_cm-1_per_GPa": 1.8, "kinetic_energy_and_motion": "Zr 73%, Se 26%"}, {"frequency_cm-1": 274, "symmetry": "A1g", "allowed_in": "Raman", "gruneisen_parameter": 0.96, "slope_cm-1_per_GPa": 1.6, "kinetic_energy_and_motion": "Zr 99%"}, {"frequency_cm-1": 287, "symmetry": "B1g", "allowed_in": "neither Raman nor infrared", "gruneisen_parameter": 1.25, "slope_cm-1_per_GPa": 2.2, "kinetic_energy_and_motion": "Zr 75%, Se 24%"}, {"frequency_cm-1": 476, "symmetry": "E2u", "allowed_in": "neither Raman nor infrared", "gruneisen_parameter": 1.65, "slope_cm-1_per_GPa": 4.9, "kinetic_energy_and_motion": "N 88%; stretches Zr–N"}, {"frequency_cm-1": 477, "symmetry": "E1u", "allowed_in": "infrared", "gruneisen_parameter": 1.64, "slope_cm-1_per_GPa": 4.9, "kinetic_energy_and_motion": "N 88%; stretches Zr–N"}, {"frequency_cm-1": 515, "symmetry": "A2u", "allowed_in": "infrared", "gruneisen_parameter": 0.58, "slope_cm-1_per_GPa": 1.9, "kinetic_energy_and_motion": "N 90%; stretches Zr–N"}, {"frequency_cm-1": 561, "symmetry": "E1g", "allowed_in": "Raman", "gruneisen_parameter": 1.36, "slope_cm-1_per_GPa": 4.8, "kinetic_energy_and_motion": "N 97%; stretches Zr–N"}, {"frequency_cm-1": 563, "symmetry": "E2g", "allowed_in": "Raman", "gruneisen_parameter": 1.36, "slope_cm-1_per_GPa": 4.8, "kinetic_energy_and_motion": "N 97%; stretches Zr–N"}, {"frequency_cm-1": 570, "symmetry": "B1g", "allowed_in": "neither Raman nor infrared", "gruneisen_parameter": 0.67, "slope_cm-1_per_GPa": 2.4, "kinetic_energy_and_motion": "N 99%; stretches Zr–N"}, {"frequency_cm-1": 573, "symmetry": "A1g", "allowed_in": "Raman", "gruneisen_parameter": 0.68, "slope_cm-1_per_GPa": 2.5, "kinetic_energy_and_motion": "N 99%; stretches Zr–N"}, {"frequency_cm-1": 646, "symmetry": "B2u", "allowed_in": "neither Raman nor infrared", "gruneisen_parameter": 0.52, "slope_cm-1_per_GPa": 2.1, "kinetic_energy_and_motion": "N 87%; stretches Zr–N"}], "bulk_modulus_GPa": 160, "percent_change_of_axes_for_1_percent_of_volume": {"a": 0.31, "c": 0.38}}, "structure": {"cell": {"a": 3.653, "c": 13.259}, "sites": [["Zr", "4f", "1/3", "2/3", 0.0982], ["N", "4f", "1/3", "2/3", 0.5658], ["Se", "2b", 0, 0, 0.25]], "relaxed_in": "r²SCAN", "starting_structure": "a calculated one from the Materials Project"}, "ground_state": {"method": "r²SCAN", "program": "dft", "energy_above_hull_meV_per_atom": 0, "magnetic_order": "none"}, "notes_on_the_results": {"notes": ["A separate calculation of its harmonic spectrum, by frozen waves, found no imaginary mode at its own wavevectors.", "The remaining notes are on the crystal's structure and ground state.", "Learned potentials relaxed some other structures of this formula and put them higher, and DFT didn't calculate them, so one may still be lower.", "At its size, the gap in r²SCAN is typically 20 to 40% too narrow, by our tests, and can be under half the real one."]}, "run_times": {"this_property": ["r²SCAN relaxation in a fixed cell, 5 runs (10 atoms, 300 k-points): from 11 s (1 step) to 25 s (4 steps) on 4 vCPUs (AMD EPYC), summing to 97 s.", "r²SCAN DFPT Γ-point phonons with their ground state, 3 runs (10 atoms, 128 k-points): 17 to 19 s each on 16 vCPUs (AMD EPYC), summing to 55 s.", "Together these used 21 vCPU-minutes."]}}